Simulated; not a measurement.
{"formula": "ZnIn2Te4", "space_group": "I-4", "property": "relaxed structure and ground state", "method": {"name": "r²SCAN+D4", "program": "dft", "in_general": "The crystal is relaxed with density functional theory in a plane-wave PAW code, using r²SCAN+D4, with spin. That is r²SCAN, a meta-GGA functional, with the D4 correction for dispersion forces. DFT starts from a learned potential's guess (PET-MAD or PET-OMat) where that lies near the starting structure, and from the starting structure too where the guess goes far. A few collinear magnetic orders are tried wherever a moment survives, and the relaxation keeps the starting symmetry unless such an order lowers it. All this is at 0 K, for perfectly ordered crystals, without zero-point energy, spin–orbit coupling or a Hubbard U. D4 adds an attraction between pairs of atoms, whose strength goes by their elements, their numbers of neighbours and their estimated charges, and a term for triples. For many elements the pairs' strength can change abruptly with the number of neighbours, which put steps of up to 40 meV per atom in the energies of their measured crystals as we scaled the cells. Such steps turned up with Be, Na, Mg, K, Ca, Cr, Mn, Fe, Co, Ni, Rb, Sr, Tc, Ru, Pd, In, Sn, Cs, Ba, Eu, Re, Os, Tl and Pb, though seldom with some of them. Smaller ones, of up to about 7 meV per atom, also turned up with some of the other elements, most often Mo and W.", "caveats": ["Spin–orbit coupling, which is left out, may narrow this gap. In our tests on 257 tellurides, pooled over methods from PBE and r²SCAN to hybrids and G₀W₀, it took 0.2 eV off the gap in the median, and up to 0.6."]}, "notes": ["The dispersion term of r²SCAN+D4 can change abruptly with an atom's number of neighbours. As we scaled measured crystals' cells, this put steps of up to 8 meV per atom in the energies of some with In. We didn't check this crystal or its elements' references for such a step. One could make its cell and energy wrong."], "structure": {"cell": {"a": 6.175, "c": 12.382}, "sites": [["Zn", "2a", 0, 0, 0], ["In", "2b", 0, 0, 0.5], ["In", "2c", 0, 0.5, 0.25], ["Te", "8g", 0.2149, 0.2636, 0.8682]], "relaxed_in": "r²SCAN+D4", "starting_structure": "a calculated one from the Materials Project", "before_relaxation": {"space_group": "I-4", "cell": {"a": 6.209, "c": 12.495}, "sites": [["Zn", "2a", 0, 0, 0], ["In", "2b", 0, 0, 0.5], ["In", "2c", 0, 0.5, 0.25], ["Te", "8g", 0.2169, 0.2617, 0.8691]]}}, "values": {"volume_Å3_per_atom": 33.72, "density_g_per_cm3": 5.67, "formation_energy_eV_per_atom": -0.491, "band_gap_eV": 1.39, "least_direct_gap_eV": 1.39, "magnetic_order": "none"}, "notes_on_the_results": {"notes": ["Relaxed ZnIn₂Te₄: space group I-4, 7 atoms in the primitive cell, 33.72 Å³ per atom, 5.67 g/cm³", "Neighbours: Zn has 4 Te at 2.66 Å [ZnTe₄ tetrahedron, angles 104 to 112°]. In1 has 4 Te at 2.81 Å [InTe₄ tetrahedron]. In2 has 4 Te at 2.81 Å [InTe₄ tetrahedron, angles 106 to 117°]. Te has 1 Zn at 2.66 Å and 2 In at 2.81 Å.", "Formation energy: −0.491 eV per atom, from hcp Zn (space group P6_3/mmc), fcc In (space group Fm-3m, not its usual form) and trigonal Te (space group P3_121).", "Magnetism: no moments survive from a start with parallel spins.", "Band gap (r²SCAN+D4): 1.39 eV, direct, at Γ. Spin–orbit coupling, which is left out, may narrow this gap. In our tests on 257 tellurides, pooled over methods from PBE and r²SCAN to hybrids and G₀W₀, it took 0.2 eV off the gap in the median, and up to 0.6."]}, "run_times": {"this_calculation": ["r²SCAN+D4 single point, 2 runs (7 atoms): 7 s (36 k-points, spin-polarised) and 8 s (144 k-points) on 4 vCPUs (AMD EPYC).", "r²SCAN+D4 relaxation (7 atoms, 36 k-points, 5 steps): 8 s on 4 vCPUs (AMD EPYC).", "r²SCAN+D4 single point with band energies, 2 runs (7 atoms, 36 k-points): 7 s (bands at 18 k-points) and 11 s (bands at 62 k-points) on 4 vCPUs (AMD EPYC).", "Together these used 2.7 vCPU-minutes."]}}